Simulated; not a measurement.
{"formula": "Ag3Al7", "space_group": "P-1", "property": "plasma frequency and Fermi velocity", "method": {"name": "r²SCAN", "program": "The DFT code and BoltzTraP2 26.3.1", "known_error": "In our tests on 28 metals, its plasma frequencies missed the measured ones by 13% in the median and were mostly too high, most of all in the magnets Fe and FeSn, at 1.7 and 2.6 times the measured."}, "notes": ["BoltzTraP2 interpolated the bands from 15744 irreducible k-points. The sums over the Fermi surface are at 300 K, without spin–orbit coupling. The plasma frequency is Drude's, unscreened. All electrons are taken to have one mean free path λ, which isn't calculated. Correlations that make electrons heavier are left out."], "structure": {"cell": {"a": 4.895, "b": 4.983, "c": 7.458, "alpha": 108.86, "beta": 101.75, "gamma": 99.57}, "sites": [["Ag", "1a", 0, 0, 0], ["Ag", "2i", 0.3098, 0.6131, 0.1099], ["Al", "1f", 0.5, 0, 0.5], ["Al", "2i", 0.0971, 0.1913, 0.6985], ["Al", "2i", 0.1981, 0.4055, 0.4027], ["Al", "2i", 0.3982, 0.79, 0.7988]], "relaxed_in": "r²SCAN", "starting_structure": "a calculated one from the Alexandria database"}, "values": {"plasma_frequency_eV": 8.08, "rms_fermi_velocity_1e5_m_per_s": 11.6, "resistivity_times_mean_free_path_1e-16_ohm_m2": 9.26, "lowest_plasma_frequency_eV": 7.13, "highest_plasma_frequency_eV": 8.66, "resistivity_times_mean_free_path_along_best_axis_1e-16_ohm_m2": 8.22, "resistivity_times_mean_free_path_along_worst_axis_1e-16_ohm_m2": 11.3}, "ground_state": {"method": "r²SCAN", "program": "dft", "energy_above_hull_meV_per_atom": 37, "magnetic_order": "none"}, "notes_on_the_results": {"notes": ["The plasma frequency is 8.66 eV at 18° from [011], 8.37 at 17° from [110] and 7.13 at 16° from [1−10], with a root mean square of 8.08. On their own k-mesh, these sums have 0.30 states per eV and atom at the Fermi level.", "The resistivity times λ is 8.22 × 10⁻¹⁶ Ω m² at 19° from [111], 8.78 at 19° from [110] and 11.3 at 16° from [1−10], with a harmonic mean of 9.26."]}, "run_times": {"this_property": ["r²SCAN single point with band energies, 23 runs (10 atoms, 300 k-points): from 9 s (bands at 242 k-points) to 27 s (bands at 962 k-points) on 16 vCPUs (AMD EPYC), summing to 7.5 min.", "BoltzTraP2, band interpolation and Boltzmann transport, 3 runs (10 atoms, 6 bands): from 12 s (730 irreducible k-points) to 23 s (1,924 irreducible k-points) on 4 vCPUs, summing to 49 s.", "BoltzTraP2, band interpolation and Boltzmann transport, 2 runs (10 atoms, 6 bands): 63 s (5,102 irreducible k-points) and 15 min (15,744 irreducible k-points) on 32 vCPUs.", "Together these used 11 vCPU-hours."]}}